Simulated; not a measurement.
{"formula": "La4Rh", "space_group": "I4_1/amd", "property": "magnetic ground state among collinear orders", "method": {"name": "r²SCAN", "program": "dft", "known_error": "On metals with no moment on V to Ni or in an f shell in our tests, it told rightly whether a magnet has a net moment or is an antiferromagnet in 4 of 7, gave moments to 7 of 18 that have no magnetic order, and made weak magnets' moments several times too large. Its competing phases and elements may have used any of our builds. Put on one zero, their energies agreed within 0.13 meV per atom in nine of ten, but about one magnetic run in fifty ended in another state."}, "notes": ["The moments are spins alone, and a site's is that within a sphere whose radius is about 0.4 of its atom's shortest bond.", "The polarisation is averaged over about 0.1 eV."], "caution": "Some of these results are doubtful; see the notes after them.", "structure": {"origin_choice": 2, "cell": {"a": 8.901, "c": 8.823}, "sites": [["La", "16h", 0, 0.046, 0.2096], ["Rh", "4a", 0, 0.75, 0.125]], "relaxed_in": "r²SCAN", "starting_structure": "a calculated one, made by putting other elements into a structure from the Materials Project or the Crystallography Open Database and relaxing it with the learned potential PET-OMat"}, "values": {"magnetic_order": "ferromagnetic", "kind_of_order_is_decided_in_this_method": false, "net_moment_μB_per_formula_unit": 0.77, "magnetisation_T": 0.051, "site_moments_μB": {"La": 0.05}, "spin_polarisation_at_fermi_level_percent": 13, "list_of_orders": [{"order": "parallel spins", "energy_meV_per_magnetic_atom": -4.3}, {"order": "no moments", "energy_meV_per_magnetic_atom": 0}]}, "ground_state": {"method": "r²SCAN", "program": "dft", "energy_above_hull_meV_per_atom": 0}, "notes_on_the_results": {"notes": ["By their coarse meshes of k-points, the list's energies can be several meV off.", "The magnetic order is undecided, since a rougher run with opposed spins, which are slight within the atomic spheres, ended near or below parallel spins and wasn't followed up. The values are for the lowest of the other states. DFT often gives a metal weak moments that the real one lacks, so this one's may not be real.", "No state is clearly lower than this one, of those found from eight collinear starts. The list's distances and energies, per La, are from rougher runs with fewer k-points, on the structure relaxed from parallel spins. With the two compared states relaxed and with the full k-points, the best other state lies 5.9 meV per La higher. Most of the moment lies outside the spheres of the atoms that count as magnetic, so these energies aren't couplings between those atoms' spins. One rougher run, whose opposed spins are slight within the atomic spheres, ended 1.4 meV per La above parallel spins, and isn't counted among the other states. So parallel spins may lead by less or not at all."]}}